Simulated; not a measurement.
{"property": "energy of a planar fault", "host": "RhAl", "host_structure": "B2", "fault": "antiphase boundary on (1 1 0), with a shift of 1/2[1 -1 1]", "condition": "+2% of biaxial strain", "series": ["The antiphase boundary on (1 1 0), with a shift of 1/2[1 -1 1] in B2 RhAl, by biaxial strain"], "definition": "The energy is the excess over the perfect crystal, for each unit of the fault's area. As it relaxed, its two sides moved 0.9 Å sideways from the ideal structure's. The strain lies in the fault's plane, and the crystal is free along the normal.", "method": "r²SCAN, with plane waves and PAW, in a periodic cell of 22 atoms with no vacuum, and one fault in its 23 Å. Its structure was searched for in the unstrained neutral crystal. The learned potential PET-MAD relaxed 4 shaken starts, and 4 in cells doubled in the plane. r²SCAN relaxed the ideal structure, the potential's lowest and a shake of the best, with the atoms and the cell's third vector free. No atom was added or removed. The best was then shaken and relaxed again with the biaxial strain, so a quite different form that this favours would be missed. The plane waves faded out smoothly about a cutoff of 450 eV, with Gaussian smearing of 0.2 eV, and energies are taken to zero width. It was relaxed on 14×10×2 (generalised) k-points, and its energy is on 27×19×4 (generalised). The DFT code's search for lower electronic states ran on each final structure, and included magnetic ones. PBEsol, RPBE and LDA repeated it as single points on r²SCAN's structures, at 360, 360 and 360 eV. The structures were scaled by 0.998 for PBEsol, 1.014 for RPBE and 0.990 for LDA, which brings the pure host to that functional's own volume. There is no spin–orbit coupling, and no vibration or temperature. Neighbours are listed out to 3.15 Å, or to 1.22 times the nearest one's distance if that is more.", "known_errors": "This method missed its check against measurements. On 15 faults in eight ordered metals the median error was 41% (57 mJ/m²), 13 were too high, seven of them twofold or more, and only 52 of 75 pairs were in the right order. Cells half as long again moved 14 faults' energies by 1.2 mJ/m² (0.5%) on average, and at most by 9 (2.5%). A search with about three times the starts changed none of 19 boundaries drawn at random. A metal's expansion is an estimate, corrected by the finer mesh's stress and a guessed stiffness, and can differ by 0.05 Å from its relaxed structure's. The effect of strain or of carriers hasn't been checked against measurements.", "fault_energy_mJ_per_m2": {"r2SCAN": 784, "PBEsol": 736, "RPBE": 632, "LDA": 746}, "agreement": "The methods agree on the sign. They span 152, or 21% of their mean size.", "at_the_fault_r2SCAN": {"energy_for_each_cell_of_the_plane_meV": 638.5, "area_of_that_cell_ang2": 13.05, "on_the_coarser_mesh_mJ_per_m2": 799, "expansion_along_the_normal_ang": 0.21, "nearest_inequivalent_atoms": [{"element": "Al", "height_ang": -5.32, "neighbours_ang": "2 Rh at 2.535, 2 Rh at 2.587, 4 Rh at 2.631, 1 Al at 2.986, 2 Al at 2.994, 1 Al at 3.011, 2 Al at 3.038", "bader_charge_e": 2.1}, {"element": "Rh", "height_ang": -3.29, "neighbours_ang": "2 Al at 2.535, 6 Al at 2.632, 1 Rh at 2.930, 1 Rh at 2.963, 1 Rh at 2.982, 3 Rh at 3.039", "bader_charge_e": -2.05}, {"element": "Al", "height_ang": -3.22, "neighbours_ang": "2 Rh at 2.516, 2 Rh at 2.611, 4 Rh at 2.632, 1 Al at 2.953, 1 Al at 2.995, 1 Al at 3.011, 1 Al at 3.030, 2 Al at 3.038", "bader_charge_e": 2.09}, {"element": "Rh", "height_ang": -1.22, "neighbours_ang": "2 Al at 2.516, 1 Al at 2.540, 2 Al at 2.614, 2 Al at 2.651, 1 Rh at 2.930, 2 Rh at 2.996, 3 Rh at 3.039", "bader_charge_e": -2.1}, {"element": "Al", "height_ang": 1.06, "neighbours_ang": "1 Rh at 2.540, 2 Rh at 2.614, 2 Rh at 2.633, 2 Rh at 2.651, 2 Al at 2.859, 1 Al at 2.953, 1 Al at 3.030, 2 Al at 3.038", "bader_charge_e": 1.95}, {"element": "Rh", "height_ang": 1.14, "neighbours_ang": "2 Al at 2.516, 1 Al at 2.540, 2 Al at 2.614, 2 Al at 2.651, 1 Rh at 2.930, 2 Rh at 2.996, 3 Rh at 3.039", "bader_charge_e": -2.1}, {"element": "Al", "height_ang": 3.14, "neighbours_ang": "2 Rh at 2.516, 2 Rh at 2.611, 4 Rh at 2.632, 1 Al at 2.953, 1 Al at 2.995, 1 Al at 3.011, 1 Al at 3.030, 2 Al at 3.038", "bader_charge_e": 2.09}, {"element": "Rh", "height_ang": 3.21, "neighbours_ang": "2 Al at 2.535, 6 Al at 2.632, 1 Rh at 2.930, 1 Rh at 2.963, 1 Rh at 2.982, 3 Rh at 3.039", "bader_charge_e": -2.05}, {"element": "Al", "height_ang": 5.24, "neighbours_ang": "2 Rh at 2.535, 2 Rh at 2.587, 4 Rh at 2.631, 1 Al at 2.986, 2 Al at 2.994, 1 Al at 3.011, 2 Al at 3.038", "bader_charge_e": 2.1}, {"element": "Rh", "height_ang": 5.27, "neighbours_ang": "2 Al at 2.554, 2 Al at 2.611, 4 Al at 2.631, 1 Rh at 2.963, 3 Rh at 2.982, 2 Rh at 3.038", "bader_charge_e": -2.05}]}, "perfect_crystal_r2SCAN": {"space_group": "Pm-3m (221)", "unstrained_cell_to_which_the_indices_refer": {"a_ang": 2.979, "b_ang": 2.979, "c_ang": 2.979, "alpha": 90.0, "beta": 90.0, "gamma": 90.0}, "bulk_modulus_at_fixed_shape_and_sites_GPa": 213, "stress_xx_yy_zz_GPa_tension_positive": [6.4, 7.7, 0.0], "atoms": [{"element": "Rh", "neighbours_ang": "4 Al at 2.571, 4 Al at 2.631, 4 Rh at 2.986, 2 Rh at 3.038", "bader_charge_e": -2.1}, {"element": "Al", "neighbours_ang": "4 Rh at 2.571, 4 Rh at 2.631, 4 Al at 2.986, 2 Al at 3.038", "bader_charge_e": 2.1}]}, "structure_r2SCAN": {"space_group": "C2/m (12)", "cell_ang": [[3.038, 0.0, 0.0], [0.0, 4.297, 0.0], [-1.519, 0.861, 23.031]], "atoms_ang": ["Rh 0.003 1.688 0.898", "Al 1.522 -0.461 0.901", "Rh 0.003 -0.461 2.966", "Al 1.522 1.686 2.981", "Rh 0.003 1.684 5.034", "Al 1.522 -0.467 5.059", "Rh 0.003 -0.478 7.089", "Al 1.522 1.670 7.158", "Rh 0.003 1.593 9.162", "Al 1.522 -0.533 9.239", "Rh 1.522 2.646 11.519", "Al 0.003 0.475 11.442", "Rh 1.522 0.420 13.592", "Al 0.003 2.569 13.523", "Rh 1.522 2.555 15.647", "Al 0.003 0.409 15.622", "Rh 1.522 0.404 17.715", "Al 0.003 2.553 17.700", "Rh 1.522 2.551 19.783", "Al 0.003 0.403 19.780", "Rh 1.522 0.402 21.856", "Al 0.003 2.550 21.856"]}, "run_times": ["r²SCAN relaxation of the perfect crystal, in the DFT code (2 atoms): 13 s on 8 vCPUs (AMD EPYC).", "a search of a boundary's structures on the learned potential PET-MAD (22 atoms): 45 s on 16 vCPUs (AMD EPYC).", "r²SCAN relaxation of a fault, with single points of it and of the perfect crystal, in the DFT code (22 atoms): 514 s on 16 vCPUs (AMD EPYC).", "r²SCAN relaxation of a fault under its strain or carriers, with single points of it and of the perfect crystal, in the DFT code (22 atoms): 1,571 s on 16 vCPUs (AMD EPYC).", "PBEsol search for the perfect crystal's volume, in the DFT code (2 atoms): 5 s on 8 vCPUs (AMD EPYC).", "PBEsol single points on r²SCAN's structures, in the DFT code (22 atoms): 351 s on 16 vCPUs (Intel Xeon).", "RPBE search for the perfect crystal's volume, in the DFT code (2 atoms): 7 s on 8 vCPUs (AMD EPYC).", "RPBE single points on r²SCAN's structures, in the DFT code (22 atoms): 488 s on 16 vCPUs (Intel Xeon).", "LDA search for the perfect crystal's volume, in the DFT code (2 atoms): 5 s on 8 vCPUs (AMD EPYC).", "LDA single points on r²SCAN's structures, in the DFT code (22 atoms): 143 s on 16 vCPUs (AMD EPYC)."]}